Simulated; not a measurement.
{"formula": "Y5BS4", "space_group": "I4/m", "property": "electric field gradients and quadrupole couplings", "method": {"name": "r²SCAN", "program": "dft", "known_error": "In our tests on 74 crystals, 83 quadrupole couplings of various elements lay typically 10% from the measured ones, and within 25% four times in five, though small ones can be far off."}, "notes": ["The gradients are for atoms at rest. Vzz is the tensor's principal value of largest size. A coupling is the size of eQVzz/h, for the isotope's tabulated quadrupole moment Q (Stone, IAEA, INDC(NDS)-0833, 2021). A site's number counts its element's sites in the structure's order."], "caution": "Some of these results are doubtful; see the notes after them.", "values": {"sites": {"Y1": {"Vzz_1e21_V_per_m2": -10.1, "asymmetry": 0.0}, "Y2": {"Vzz_1e21_V_per_m2": -5.4, "asymmetry": 0.21}, "B": {"Vzz_1e21_V_per_m2": 0.49, "asymmetry": 0.0, "Vzz_axis": "along c (towards a neighbouring Y)", "isotope": "11B", "quadrupole_coupling_size_MHz": 0.481, "highest_NQR_line_MHz": 0.241}, "S": {"Vzz_1e21_V_per_m2": 1.38, "asymmetry": 0.46, "isotope": "33S", "quadrupole_coupling_size_MHz": 2.32, "highest_NQR_line_MHz": 1.2}}}, "structure": {"cell": {"a": 8.731, "c": 5.502}, "sites": [["Y", "2a", 0, 0, 0], ["Y", "8h", 0.2199, 0.4066, 0], ["B", "2b", 0, 0, 0.5], ["S", "8h", 0.0955, 0.6972, 0]], "relaxed_in": "r²SCAN", "starting_structure": "a calculated one from the Alexandria database"}, "ground_state": {"method": "r²SCAN", "program": "dft", "energy_above_hull_meV_per_atom": 5, "magnetic_order": "none"}, "notes_on_the_results": {"notes": ["By Löwdin's projections, B's p orbital along the axis of Vzz holds 0.89 electrons, and the two across it 0.96 each on average. These counts move charge from anions to cations, so they compare only between sites with like neighbours, and to about 0.03 electron. In our tests an imbalance of under 0.2 electron followed the gradient poorly.", "At Y1, Y2 and S, a coarser mesh of k-points may change the gradient by up to a quarter, or by 0.04 × 10²¹ V/m² where it is small."]}, "run_times": {"this_property": ["r²SCAN single point with electric field gradients, 2 runs (10 atoms): 7 s (1,215 k-points) and 15 s (2,048 k-points) on 16 vCPUs (AMD EPYC).", "r²SCAN single point (10 atoms, 384 k-points): 16 s on 4 vCPUs (AMD EPYC).", "Together these used 6.9 vCPU-minutes."]}}